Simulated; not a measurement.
{"series": "The resistivity of foreign atoms between the sites of RhAl", "what_changes": "the foreign element", "about": "These values are gathered from the members' own records, and the series may have further members that aren't given here. A pair of members is compared in the methods that have both. The methods disagree on it if two put it in opposite orders, each by more than any stated margin, and it's otherwise too close to tell if one is within that margin. Signs are counted likewise. A percentage is null where the mean size is within the margin. Agreement between methods doesn't show that they're right.", "quantities": [{"quantity": "the added resistivity in the dilute limit, in µΩ·cm per at.%, as a mean over directions", "methods_and_checks": ["The cold residual resistivity of a lone relaxed defect, by plane-wave PAW DFT, with no spin–orbit coupling. This method passed its lab check on elemental metals. The main method differed from the measured residual resistivities of 67 solutes and vacancies, in 12 elemental metals, by 30% on average, where our limit for passing is 35%. The 6 vacancies were off by a factor of 1.6 on average (5 too high), and the 12 solutes in cobalt by a factor of 1.6 on average (11 too low). The worst was a magnetic solute, too low by a factor of 4.9 in r²SCAN, but within a quarter in three other functionals. The main method differed from 6 less certain values, among them Ru's only two, by a factor of 2.3 on average. We found no measurement for Rh, Ir or a compound."], "members": [{"member": "H", "r²SCAN": 6.1, "PBEsol": 6.16, "RPBE": 6.34, "LAK": 5.99}, {"member": "C", "r²SCAN": 32.6, "PBEsol": 32.8, "RPBE": 34.4, "LAK": 33.0}, {"member": "N", "note": "Another form lies within 0.04 eV, and may be the real one.", "r²SCAN": 38.1, "PBEsol": 36.4, "RPBE": 35.4, "LAK": 40.4}, {"member": "O", "r²SCAN": 12.8, "PBEsol": 11.7, "RPBE": 11.4, "LAK": 14.2}, {"member": "F", "r²SCAN": 8.25, "PBEsol": 7.67, "RPBE": 7.76, "LAK": 9.13}, {"member": "Cl", "note": "Its r²SCAN energy of formation is about 0.5 eV lower than in the small cell, and so may not have converged.", "r²SCAN": 21.9, "PBEsol": 20.4, "RPBE": 19.7, "LAK": 24.0}], "agreement": {"margin": 0.1, "all methods": {"on_each_member's_sign": {"agree": 6, "disagree": 0}, "on_each_pair's_order": {"agree": 15, "disagree": 0}}, "PBEsol against r²SCAN": {"on_each_member's_sign": {"agree": 6, "disagree": 0}, "on_each_pair's_order": {"agree": 15, "disagree": 0}, "mean_difference": -0.77, "mean_absolute_difference_as_percent_of_the_mean_size": 4.3, "mean_absolute_difference_in_changes_between_members_as_percent_of_their_mean_size": 6.1}, "RPBE against r²SCAN": {"on_each_member's_sign": {"agree": 6, "disagree": 0}, "on_each_pair's_order": {"agree": 15, "disagree": 0}, "mean_difference": -0.792, "mean_absolute_difference_as_percent_of_the_mean_size": 7.4, "mean_absolute_difference_in_changes_between_members_as_percent_of_their_mean_size": 12.7}, "LAK against r²SCAN": {"on_each_member's_sign": {"agree": 6, "disagree": 0}, "on_each_pair's_order": {"agree": 15, "disagree": 0}, "mean_difference": 1.16, "mean_absolute_difference_as_percent_of_the_mean_size": 6.0, "mean_absolute_difference_in_changes_between_members_as_percent_of_their_mean_size": 7.3}}}]}